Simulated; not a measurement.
{"conductor": "Ru (hcp)", "boundary": "(1 1 -2 10)[1-100] symmetric tilt boundary", "disorientation_deg": 35, "series": ["The resistance of grain boundaries in Ru (hcp): symmetric tilt about [1-100]", "The resistance of the (1 1 -2 10)[1-100] symmetric tilt boundary in hcp conductors"], "method": "Landauer transmission at zero bias between two semi-infinite perfect crystals, from plane-wave PAW DFT in our DFT code, in r²SCAN, PBEsol and LAK (the meta-GGA of Lebeda, Aschebrock and Kümmel), all on one structure. The junction's potential comes from a slab of 236 atoms, with about 15 Å or more of each crystal, k-points that span 38 Å or more, a Gaussian smearing of 0.1 eV and no search for lower electronic states. Each crystal's potential comes from a bulk run of its own. The plane waves fade out smoothly around 450 eV in r²SCAN, 360 eV in PBEsol and 570 eV in LAK. The conductance per area, G, is averaged over the electrons' energies at 300 K, with the atoms at rest, and is summed over 252 inequivalent k-points in r²SCAN, which the program refined. With G₁ and G₂ the perfect crystals' ballistic conductances, the specific resistance is 1/G − (1/G₁ + 1/G₂)/2, a formula that takes the arriving electrons' directions to be randomised. 1 fΩ m² is 10⁻¹⁵ Ω m². In r²SCAN, PBEsol and LAK we left out the program's second self-consistent run, at 300 K and on refined k-points.", "structure_found_by": "The clean boundary is flat, ordered and at 0 K. 913 trials on interatomic potentials, ranked by the learned potential PET-MAD, proposed its forms. r²SCAN relaxed the best in a periodic bicrystal, whose boundaries are about 12 Å apart, and this is the lowest that ended soundly, or the simplest that ties with it. It was then set between two perfect crystals at r²SCAN's lattice, which were held at the offset of that bicrystal's grains, and r²SCAN relaxed the 18 Å between them again, in a slab with about 7 Å or more of each.", "tests": "On 15 ordered grain boundaries in 11 conductors, 25 Å of each crystal in the slab changed the resistance by at most 0.5%. Relaxing a region about 10 Å thicker around each of those boundaries changed its resistance by at most 2%. As a second code, SIESTA with TBtrans repeated 200 of our smaller ordered boundaries in PBEsol, on the same structures and by the same formula. Of those, 95 had a guest, and 183 were drawn at random. It gave no result on 2 more. Our DFT code's whole resistance differed from SIESTA's by a median 1.3%, and by at most 20%.", "lab_check": "This method missed its lab check. As a share of what measured polycrystals show for each boundary crossed, which is itself uncertain by up to twofold, the median resistance of clean coincidence boundaries was about 90% in Al, 20% in Cu and 20% in Ni. Against less certain measurements it was about 50% in Au and 80% in Mo. Aluminium's coherent twin resisted 9 times as much as in its one measurement, in each of two programs. Earlier studies by this method missed too, as real boundaries in bulk metals resisted more than the calculated ones.", "doubts": ["Some of these results are doubtful; see the notes after them."], "results": {"r²SCAN": {"specific_resistance_fOhm_m2": 0.753, "conductance_per_fOhm_m2": 0.7527, "perfect_crystal's_ballistic_conductance_per_fOhm_m2": 1.74, "percent_of_channels_reflected": 56.7, "program's_estimate_of_the_k_sum's_error_in_the_conductance_percent": 0.9}, "PBEsol": {"specific_resistance_fOhm_m2": 0.75, "conductance_per_fOhm_m2": 0.7532, "perfect_crystal's_ballistic_conductance_per_fOhm_m2": 1.73, "percent_of_channels_reflected": 56.5, "program's_estimate_of_the_k_sum's_error_in_the_conductance_percent": 0.9}, "LAK": {"specific_resistance_fOhm_m2": 0.765, "conductance_per_fOhm_m2": 0.7472, "perfect_crystal's_ballistic_conductance_per_fOhm_m2": 1.75, "percent_of_channels_reflected": 57.2, "program's_estimate_of_the_k_sum's_error_in_the_conductance_percent": 0.9}}, "range_across_methods_as_percent_of_their_mean": 2.1, "resistivity_that_one_such_boundary_across_a_line_every_10_nm_would_add_uOhm_cm": {"r²SCAN": 7.53, "PBEsol": 7.5, "LAK": 7.65}, "copper_calculated_likewise": {"boundary": "Σ5 (210)[001] symmetric tilt boundary", "specific_resistance_fOhm_m2": {"r²SCAN": 0.142, "PBEsol": 0.14, "LAK": 0.146}, "this_boundary's_over_that": {"r²SCAN": 5.3, "PBEsol": 5.4, "LAK": 5.2}}, "the_boundary": {"about": "In r²SCAN, for the clean boundary in the periodic bicrystal. A bond joins atoms within 3.24 Å. An atom is disturbed if its neighbours lie, as a root mean square, over a tenth of the shortest bond from their places in either grain.", "lattice_constants_A": [2.704, 2.704, 4.262], "energy_J_m2": 2.093, "excess_volume_A3_per_A2": 0.27, "repeat's_area_A2": 66.4, "the_boundary's_plane_is": "no mirror or glide plane", "disturbed_atoms_per_nm2": 36.1, "net_bonds_missing_per_nm2": 15.1, "shortest_distances_A": {"bicrystal": {"Ru–Ru": 2.43}, "bulk": {"Ru–Ru": 2.64}}}, "its_electrons": {"method": "r²SCAN", "percent_reflected_at_0.15_eV_below_the_Fermi_level_at_it_and_0.15_eV_above": [56, 57, 57], "least_and_most_Bader_charge_e": {"between_the_crystals": {"Ru": [-0.04, 0.04]}, "in_the_lower_crystal": {"Ru": 0.0}}}, "structure": {"repeat_in_the_plane_A": [[4.6836, 0.0, 0.0], [0.0, 14.1764, 0.0]], "lower_crystal": {"fills_the_heights_below_A": 3.385, "vectors_A": [[4.6836, 0.0, 0.0], [0.0, 14.1764, 0.0], [-2.3418, 1.2895, 0.4065]], "atoms_A": [["Ru", 2.37, 2.899, 6.027], ["Ru", 3.931, 2.259, 8.059]]}, "atoms_between_A": [["Ru", 1.592, 2.242, 3.593], ["Ru", 2.369, 9.337, 3.596], ["Ru", 3.928, 3.534, 3.999], ["Ru", 0.032, 10.618, 4.014], ["Ru", 1.588, 4.826, 4.387], ["Ru", 2.377, 11.905, 4.402], ["Ru", 3.929, 6.116, 4.815], ["Ru", 0.033, 13.19, 4.82], ["Ru", 1.583, 7.397, 5.225], ["Ru", 2.377, 0.296, 5.214], ["Ru", 3.936, 8.692, 5.63], ["Ru", 0.027, 1.597, 5.603], ["Ru", 1.596, 9.965, 6.067], ["Ru", 2.367, 2.88, 6.033], ["Ru", 0.021, 4.183, 6.418], ["Ru", 3.938, 11.26, 6.463], ["Ru", 1.592, 12.546, 6.855], ["Ru", 2.372, 5.461, 6.834], ["Ru", 3.936, 13.841, 7.249], ["Ru", 0.013, 6.763, 7.252], ["Ru", 1.583, 0.946, 7.632], ["Ru", 2.379, 8.04, 7.66], ["Ru", 3.939, 2.244, 8.041], ["Ru", 0.031, 9.341, 8.108], ["Ru", 1.58, 3.556, 8.423], ["Ru", 2.389, 10.648, 8.487], ["Ru", 3.911, 4.83, 8.868], ["Ru", 0.048, 11.917, 8.911], ["Ru", 1.546, 6.073, 9.23], ["Ru", 2.398, 13.213, 9.253], ["Ru", 0.017, 0.326, 9.684], ["Ru", 3.969, 7.426, 9.697], ["Ru", 2.367, 1.637, 10.026], ["Ru", 1.609, 8.751, 10.095], ["Ru", 4.656, 2.935, 10.435], ["Ru", 3.979, 9.986, 10.565], ["Ru", 1.605, 11.287, 10.939], ["Ru", 2.373, 4.185, 10.948], ["Ru", 3.906, 12.494, 11.336], ["Ru", 4.641, 5.377, 11.359], ["Ru", 2.303, 6.624, 11.505], ["Ru", 1.715, 13.942, 11.596], ["Ru", 3.716, 1.405, 12.233], ["Ru", 1.44, 2.254, 12.4], ["Ru", 0.901, 9.342, 12.52], ["Ru", 3.309, 8.493, 12.687], ["Ru", 0.627, 6.854, 13.325], ["Ru", 0.038, 13.712, 13.415], ["Ru", 2.384, 12.465, 13.562], ["Ru", 3.12, 5.406, 13.584], ["Ru", 4.652, 11.274, 13.973], ["Ru", 0.737, 4.198, 13.981], ["Ru", 3.047, 2.898, 14.356], ["Ru", 2.369, 10.023, 14.485], ["Ru", 0.733, 1.662, 14.826], ["Ru", 4.659, 8.726, 14.894], ["Ru", 3.056, 0.338, 15.223], ["Ru", 2.325, 7.414, 15.236], ["Ru", 4.627, 6.125, 15.668], ["Ru", 0.796, 13.162, 15.69], ["Ru", 2.294, 4.829, 16.009], ["Ru", 3.114, 11.919, 16.053], ["Ru", 4.636, 3.56, 16.434], ["Ru", 0.762, 10.644, 16.497], ["Ru", 2.311, 2.253, 16.813], ["Ru", 3.087, 9.333, 16.88], ["Ru", 4.646, 0.952, 17.26], ["Ru", 0.759, 8.034, 17.288], ["Ru", 2.329, 13.851, 17.669], ["Ru", 3.089, 6.752, 17.671], ["Ru", 4.654, 12.55, 18.086], ["Ru", 0.75, 5.457, 18.065], ["Ru", 3.088, 4.172, 18.458], ["Ru", 2.321, 11.272, 18.502], ["Ru", 0.746, 2.877, 18.853], ["Ru", 4.658, 9.968, 18.888], ["Ru", 3.09, 1.604, 19.291], ["Ru", 2.315, 8.685, 19.317], ["Ru", 0.759, 0.309, 19.695], ["Ru", 4.649, 7.384, 19.706], ["Ru", 3.096, 13.204, 20.106], ["Ru", 2.309, 6.102, 20.1], ["Ru", 0.754, 11.914, 20.534], ["Ru", 4.649, 4.817, 20.519], ["Ru", 3.097, 10.622, 20.922], ["Ru", 2.31, 3.53, 20.906], ["Ru", 0.75, 9.33, 21.327], ["Ru", 4.656, 2.249, 21.324]], "upper_crystal": {"fills_the_heights_above_A": 21.536, "vectors_A": [[-4.6836, 0.0, 0.0], [0.0, -14.1764, 0.0], [2.3418, -1.2895, 0.4065]], "atoms_A": [["Ru", 2.314, 11.277, 18.487], ["Ru", 0.752, 11.918, 20.52]]}}, "notes_on_the_results": {"doubts": ["In the transmission's longer slab r²SCAN leaves a force of 0.15 eV/Å on a relaxed atom."]}, "run_times": ["r²SCAN relaxation between two leads, in our DFT code (156 atoms): 391 s on 32 vCPUs (Intel Xeon).", "r²SCAN transmission in our DFT code (236 atoms): 3,529 s on 32 vCPUs (AMD EPYC).", "PBEsol transmission in our DFT code (236 atoms): 7,169 s on 32 vCPUs (AMD EPYC 9755).", "LAK transmission in our DFT code (236 atoms): 11,311 s on 32 vCPUs (AMD EPYC)."]}